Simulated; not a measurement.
{"formula": "MgCdTeSe", "space_group": "R3m", "property": "point defect", "of": {"defect": "N on Se's site"}, "method": {"name": "HSE06 supercell at one k-point, with the atoms held where r²SCAN+rVV10 left them after a search in PBEsol, and corrected for its size", "program": "VASP 6.6.1, with our DFT code for the band gap and the permittivities, and pydefect 0.10.1 for the correction"}, "notes": ["Charges from +1 to −1 were calculated, in a supercell of 48 atoms whose images lie 11.7 Å apart. There, at one mean-value k-point, away from Γ, VASP relaxed ten defect structures with PBEsol, and then, with r²SCAN+rVV10, the best at each charge that the defect held. A relaxation stops, often at its first step in the second functional, once it is predicted to gain under 4 meV more in the first or 8 meV in the second, and that gain is counted. One that runs out of steps may have up to 50 meV left. The size correction (after Kumagai and Oba) uses a static permittivity of 8.5.", "Only the nearest neighbours are listed, so longer bonds may be left out.", "A shallow level's depth isn't the hybrid's own, since the model takes its mass and permittivity from the study in r²SCAN.", "The remaining notes are on the crystal's structure and ground state.", "The gap in r²SCAN+rVV10 is typically 20 to 30% too narrow, by our tests.", "With spin–orbit coupling a gap in r²SCAN+rVV10 is usually too narrow, so it needn't be nearer the real one than the gap without."], "caution": "Some of these results are doubtful; see the notes after them.", "structure": {"cell": {"a": 4.409, "c": 21.656}, "sites": [["Mg", "3a", 0, 0, 0], ["Cd", "3a", 0, 0, 0.4864], ["Te", "3a", 0, 0, 0.8709], ["Se", "3a", 0, 0, 0.364]], "relaxed_in": "r²SCAN+rVV10", "starting_structure": "a calculated one from the Alexandria database"}, "values": {"host_band_gap_eV": 1.83, "stable_charges": [0, -1], "transition_levels": [{"charges": "0/-1", "above_valence_band_eV": 0.11, "below_conduction_band_eV": 1.72, "kind": "shallow acceptor"}]}, "ground_state": {"method": "r²SCAN+rVV10", "program": "our DFT code", "energy_above_hull_meV_per_atom": 72, "magnetic_order": "none"}, "notes_on_the_results": {"notes": ["VASP then ran HSE06 on two of the defect's structures and on the perfect cell, with the atoms held. Those are the states that were stable in r²SCAN or might become so, and the hybrid hasn't tested any other charge. The valence-band top is the perfect cell's highest level, moved by r²SCAN's step from its k-point to the true top, and the gap of 1.8 eV is HSE06's by our DFT code. These values leave out spin–orbit coupling, which narrows the ground state's gap by 0.26 eV.", "As the Fermi level rises through the gap, the defect's charge goes from 0 to −1. (0/−1) is shallow: no deeper state of its hole was found, and a hydrogen-like model with a calculated band mass of 0.59 free-electron masses binds it by roughly 0.11 eV. No positive state was found to be stable in the gap.", "Counting from the valence-band top, the study from r²SCAN+rVV10's energies, in the same gap, has (0/−1) shallow, about 0.11 eV from the valence-band top by a hydrogen-like model.", "At a charge of −1, it has 3 Mg at 2.05 Å and 1 Cd at 2.20 Å, where Se had 3 Mg at 2.63 Å and 1 Cd at 2.65 Å.", "In HSE06 some of the charge is in a band at a charge of 0, so that state is left out.", "These further numbers aren't settled. A state at a charge of 0 isn't counted, since some of the charge is in a band. If it is counted, then by HSE06's own states, at 0 and −1, (0/−1) lies 0.10 eV above the valence-band top. The energy of so spread a hole depends on the cell. At its one k-point, the perfect crystal's highest filled level lies 0.23 eV below the valence-band top, and the hole gains up to 0.09 eV by exchange with itself."], "on_the_method": {"known_error": "Only two deep acceptors' levels were checked, which were 0.06 and 0.13 eV deeper than measured."}}, "run_times": {"this_property": ["Our DFT code, r²SCAN single point, 2 runs (4 atoms): 7 s (108 k-points) and 10 s (338 k-points) on 4 vCPUs (AMD EPYC).", "Our DFT code, r²SCAN single point with band energies, 2 runs (4 atoms, 108 k-points): 6 s (bands at 3 k-points) and 11 s (bands at 68 k-points) on 4 vCPUs (AMD EPYC).", "Our DFT code, HSE06 single point (4 atoms, 108 k-points): 18 s on 16 vCPUs (AMD EPYC).", "Our DFT code, r²SCAN single point with band energies (4 atoms, 196 k-points, bands at 4 k-points): 11 s on 4 vCPUs (Intel Xeon Platinum 8124M).", "Our DFT code, r²SCAN DFPT Γ-point phonons, permittivity and Born charges with their ground state (4 atoms, 108 k-points, 256-point k-mesh for the density and further k-points of its own for the field's response): 78 s on 4 vCPUs (Intel Xeon 6975P-C).", "pydefect, finite-size charge corrections, 10 runs: 2 to 3 s each on 4 vCPUs, summing to 21 s.", "Its runs, timed or not, include those on the perfect crystal, and the semilocal search for the defect's structures."]}}